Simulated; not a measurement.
{"formula": "Sr2Ir3PtSb4", "space_group": "P-4m2", "property": "relaxed structure and formation energy", "method": {"name": "r²SCAN", "program": "our DFT code", "known_error": "On compounds other than oxides and halides in our tests, it missed measured formation enthalpies by 0.06 eV per atom and volumes by 1.6% on average. Its competing phases and elements may have used any of our builds. Put on one zero, their energies agreed within 0.13 meV per atom in nine of ten, but about one magnetic run in fifty ended in another state."}, "notes": ["A learned potential took the relaxation's first steps, and DFT finished it. No distortion of lower symmetry was looked for, except any that an order of spins or orbitals brings, so the crystal may be unstable against one.", "The values with spin–orbit coupling rest on a further run, with no atom moved. All the others leave it out. In our tests on six compounds, our DFT code and VASP differed by 0.01 eV per atom on average in the coupling's effect on the formation energy.", "The hull is built from a list of measured and predicted phases of these elements, in the same method. Most of those were relaxed by a learned potential and then loosely by DFT, which in a few left the potential's cell as it was.", "In our tests the cohesive energies of 22 transition metals missed by 0.4 eV per atom on average, and a compound carries its elements' errors in proportion.", "The states at the Fermi level are averaged over about 0.1 eV.", "A label such as Ir1 counts that element's sites, in the structure's order.", "The formation energy is relative to fcc Sr (ferromagnetic in r²SCAN, unlike the real metal; the moments lower that metal by about 8 meV per Sr atom), fcc Ir, fcc Pt and rhombohedral Sb.", "Our list of phases has no other structure of this formula, so none was compared."], "structure": {"cell": {"a": 4.661, "c": 10.35}, "sites": [["Sr", "2g", 0, 0.5, 0.2489], ["Ir", "1a", 0, 0, 0], ["Ir", "2g", 0, 0.5, 0.6194], ["Pt", "1b", 0.5, 0.5, 0], ["Sb", "1c", 0.5, 0.5, 0.5], ["Sb", "1d", 0, 0, 0.5], ["Sb", "2g", 0, 0.5, 0.8716]], "relaxed_in": "r²SCAN", "before_relaxation": {"source": "a calculated one from the Alexandria database", "space_group": "P-4m2", "cell": {"a": 4.678, "c": 10.48}, "sites": [["Sr", "2g", 0, 0.5, 0.248], ["Ir", "1a", 0, 0, 0], ["Ir", "2g", 0, 0.5, 0.6208], ["Pt", "1b", 0.5, 0.5, 0], ["Sb", "1c", 0.5, 0.5, 0.5], ["Sb", "1d", 0, 0, 0.5], ["Sb", "2g", 0, 0.5, 0.8714]]}}, "values": {"formation_energy_eV_per_atom": -0.642, "energy_above_hull_meV_per_atom": 54, "cohesive_energy_eV_per_atom": 4.72, "band_gap_eV": 0.0, "states_at_fermi_level_per_eV_per_atom": 0.46, "unenhanced_sommerfeld_coefficient_mJ_per_K2_per_mol_of_atoms": 1.09, "density_g_per_cm3": 10.59, "volume_Å3_per_atom": 22.49, "magnetic_order": "none", "formation_energy_with_spin_orbit_eV_per_atom": -0.619, "band_gap_with_spin_orbit_eV": 0.0, "states_at_fermi_level_with_spin_orbit_per_eV_per_atom": 0.47, "dimensions_of_bonding": 3, "is_polar": false, "nearest_neighbours_Å": {"Ir–Sb": 2.61, "Pt–Sb": 2.68, "Sr–Ir": 3.47}, "neighbours": {"Sr": "6 Ir (2 at 3.47 and 4 at 3.57 Å), 2 Pt at 3.47 Å and 8 Sb (4 at 3.49 and 4 at 3.52 Å) [1 more Sb at 3.90 Å]", "Ir1": "4 Sb at 2.68 Å, 4 Pt at 3.30 Å and 4 Sr at 3.47 Å", "Ir2": "5 Sb (1 at 2.61 and 4 at 2.64 Å) and 4 Sr at 3.57 Å", "Pt": "4 Sb at 2.68 Å, 4 Ir at 3.30 Å and 4 Sr at 3.47 Å", "Sb1 and Sb2": "4 Ir at 2.64 Å, 4 Sb at 3.30 Å and 4 Sr at 3.49 Å", "Sb3": "3 Ir (1 at 2.61 and 2 at 2.68 Å), 2 Pt at 2.68 Å and 4 Sr at 3.52 Å [1 more Sr at 3.90 Å]"}, "lowest_mixture_of_other_formulas": [{"formula": "IrSb2", "space_group": "P2_1/c", "share_of_atoms": 0.33, "formation_energy_eV_per_atom": -0.434, "structure_is_from": "the Materials Project"}, {"formula": "SrPtSb", "space_group": "I4_1md", "share_of_atoms": 0.3, "formation_energy_eV_per_atom": -1.09, "structure_is_from": "Alexandria"}, {"formula": "Ir", "share_of_atoms": 0.19}, {"formula": "Sr5Sb4", "space_group": "Cmce", "share_of_atoms": 0.18, "formation_energy_eV_per_atom": -1.251, "structure_is_by_analogy": true}], "energy_above_that_mixture_meV_per_atom": 54}, "notes_on_the_results": {"notes": ["No lower state came from starting with parallel or opposed spins."]}, "run_times": {"relaxation_and_ground_state": ["The learned potential PET-MAD, first guess at the structure, which DFT may not use (10 atoms): 10 s on 4 vCPUs (AMD EPYC).", "Our DFT code, r²SCAN single point, 8 runs: from 12 s (10 atoms, 144 k-points, light settings) to 63 s (20 atoms, 72 k-points, spin-polarised, light settings) on 4 vCPUs (AMD EPYC), summing to 4.0 min.", "Our DFT code, r²SCAN single point (20 atoms, 72 k-points, spin-polarised, light settings): 23 s on 16 vCPUs (AMD EPYC).", "Our DFT code, r²SCAN relaxation, 2 runs (10 atoms, 5 steps): 16 s (192 k-points) and 17 s (384 k-points) on 16 vCPUs (AMD EPYC).", "Our DFT code, r²SCAN single point with band energies (10 atoms, 196 k-points, bands at 121 k-points): 18 s on 16 vCPUs (AMD EPYC).", "Our DFT code, r²SCAN single point with density of states (10 atoms, 147 k-points, 1,176-point k-mesh for the density of states): 17 s on 16 vCPUs (AMD EPYC).", "Our DFT code, r²SCAN+SOC single point with density of states (10 atoms, 147 k-points, 1,176-point k-mesh for the density of states): 55 s on 16 vCPUs (AMD EPYC).", "Together these used 56 vCPU-minutes."]}}